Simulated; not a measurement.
{"formula": "Sb2Te2S", "space_group": "Pnma", "property": "band gap", "method": {"name": "HSE06, without phonons or spin–orbit coupling, but for the values that name the coupling", "program": "dft", "known_error": "In our tests on 27 semiconductors to which it gave under 1 eV, HSE06 missed the measured gap by 0.2 eV on average."}, "notes": ["HSE06's band edges were sought on its k-mesh, at points where the ground state's bands lie at or near their edges, and where its own levels pointed to a narrower gap. So a place that symmetry doesn't fix is usually taken from those bands, and is only rough.", "The change that spin–orbit coupling makes to the gap is from HSE06 made self-consistent with it.", "Coordinates of k are in the reciprocal axes of the conventional cell."], "caution": "The crystal's structure or ground state is in some doubt; see the notes after the results.", "values": {"band_gap_eV": 0.38, "gap_type": "indirect", "valence_top_at": "near k = (0.01, 0.47, 0.14)", "conduction_bottom_at": "zone-boundary point k = (0, 0.5, 0.5)", "least_direct_gap_eV": 0.44, "least_direct_gap_at": "zone-boundary point k = (0, 0.5, 0.5)", "band_gap_with_spin_orbit_eV": 0.37, "least_direct_gap_with_spin_orbit_eV": 0.43}, "structure": {"cell": {"a": 9.621, "b": 6.054, "c": 10.923}, "sites": [["Sb", "4c", 0.0629, 0.25, 0.2275], ["Sb", "4c", 0.174, 0.25, 0.5832], ["Te", "4c", 0.3692, 0.25, 0.0688], ["Te", "4c", 0.4574, 0.25, 0.6632], ["S", "4c", 0.2623, 0.25, 0.3717]], "relaxed_in": "r²SCAN+rVV10", "starting_structure": "a calculated one from the Alexandria database"}, "ground_state": {"method": "r²SCAN+rVV10", "program": "dft", "energy_above_hull_meV_per_atom": 69, "band_gap_eV": 0.28, "band_gap_with_spin_orbit_eV": 0.27, "magnetic_order": "none"}, "notes_on_the_results": {"notes": ["At their nearest, the two edges' k-points lie 0.21 Å⁻¹ apart.", "The coupling changes the ground state's gap by at most a third, and on average narrows its direct gaps by under a third of the least one, so the bands are taken not to be inverted by it.", "The remaining notes are on the crystal's structure and ground state.", "Another structure of this formula, one built by analogy with a form of Sb₂Te₂Se, in space group R-3m, whose strongest bonds, judged by their lengths, form layers, lies 67 meV per atom below the crystal.", "The ground state's band edges weren't searched for again with spin–orbit coupling, so its gap with that may be too wide."]}, "run_times": {"this_property": ["HSE06 single point with band energies, 15 runs (20 atoms): from 34 s (18 k-points, bands at 6 k-points) to 60 s (45 k-points, bands at 10 k-points) on 32 vCPUs (AMD EPYC), summing to 12 min.", "HSE06 single point with band energies, 2 runs (20 atoms, 8 k-points): 35 s (bands at 4 k-points) and 39 s (bands at 7 k-points) on 16 vCPUs (AMD EPYC).", "HSE06+SOC single point with band energies, 9 runs (20 atoms, 18 k-points): from 4.0 min (bands at 2 k-points) to 6.9 min (bands at 8 k-points) on 32 vCPUs (AMD EPYC), summing to 54 min.", "Together these used 35 vCPU-hours."]}}